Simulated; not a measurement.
{"formula": "Cs2TiCl6", "space_group": "Fm-3m", "property": "Bader charges", "method": {"name": "r²SCAN+rVV10, with Bader's analysis of the density", "program": "our DFT code", "known_error": "In our tests on over 100 crystals, our DFT code's and VASP's mean charges of an element differed by 0.01 e in the median, and by about 0.3 e at most, in perchlorates, where our DFT code's match a calculation with all the electrons."}, "notes": ["A Bader charge is not an oxidation state: in a salt it's usually smaller, and in an alloy it also counts how the atoms share the space.", "Our own script averages the atoms' charges, and gives any maximum of the density on a bond between two like atoms of a non-metal or metalloid to those atoms.", "The remaining notes are on the crystal's structure and ground state.", "The gap of a halide in r²SCAN+rVV10 is typically 25 to 35% too narrow, by our tests."], "values": {"mean_charges_e": {"Cs": 0.88, "Ti": 2.12, "Cl": -0.65}, "mean_basin_volumes_Å3": {"Cs": 34.9, "Ti": 8.2, "Cl": 30.3}}, "structure": {"cell": {"a": 10.149}, "sites": [["Cs", "8c", 0.25, 0.25, 0.25], ["Ti", "4a", 0, 0, 0], ["Cl", "24e", 0.2318, 0, 0]], "relaxed_in": "r²SCAN+rVV10", "starting_structure": "a measured one from the Crystallography Open Database"}, "ground_state": {"method": "r²SCAN+rVV10", "program": "our DFT code", "energy_above_hull_meV_per_atom": 0, "magnetic_order": "none"}, "run_times": {"this_property": ["Our DFT code, r²SCAN+rVV10 single point with Bader charges (9 atoms, 6×6×6 k-mesh): 10 s on 4 vCPUs (AMD EPYC)."]}}